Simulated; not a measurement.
{"formula": "GdHoCu2O2Se2", "space_group": "P4mm", "property": "magnetic ground state among collinear orders", "method": {"name": "r²SCAN", "program": "our DFT code", "known_error": "On compounds whose moments are Gd's in our tests, it told rightly whether a magnet has a net moment or is an antiferromagnet in 74 of 88, and gave a net moment to 14 of the 68 antiferromagnets. Its competing phases and elements may have used any of our builds. Put on one zero, their energies agreed within 0.13 meV per atom in nine of ten, but about one magnetic run in fifty ended in another state."}, "notes": ["The moments are spins alone, and a site's is that within a sphere whose radius is about 0.4 of its atom's shortest bond.", "Ho is calculated as trivalent, with its 4f electrons held in the core, so their moment and levels are left out. Its PAW file is pslibrary's, regenerated with an added f projector that was set by agreement with VASP.", "r²SCAN binds monovalent Cu in oxides too weakly against divalent Cu and the metal, by about 0.1 eV for each Cu atom in our test against measurement. So it makes Cu₂O unstable against CuO and Cu, though the real one is stable.", "The gap in r²SCAN is typically 20 to 30% too narrow, by our tests."], "caution": "Some of these results are doubtful; see the notes after them.", "structure": {"cell": {"a": 3.876, "c": 8.733}, "sites": [["Gd", "1a", 0, 0, 0], ["Ho", "1b", 0.5, 0.5, 0.2594], ["Cu", "2c", 0.5, 0, 0.6302], ["O", "2c", 0.5, 0, 0.1352], ["Se", "1a", 0, 0, 0.45], ["Se", "1b", 0.5, 0.5, 0.812]], "relaxed_in": "r²SCAN", "starting_structure": "a calculated one from the Open Quantum Materials Database"}, "values": {"magnetic_order_without_the_4f_moments_of_Ho": "antiferromagnetic", "kind_of_order_is_decided_in_this_method": true, "net_moment_without_the_4f_moments_of_Ho_μB_per_formula_unit": 0.0, "site_moments_without_the_4f_moments_of_Ho_μB": {"Gd": [6.84, -6.84]}, "list_of_orders": [{"order": "the ground state's order (spins opposed in all of the Gd–Gd pairs at 3.88 Å and none at 8.73 Å)", "energy_meV_per_magnetic_atom": -2.1}, {"order": "spins opposed in all of the Gd–Gd pairs at 3.88 Å and all at 8.73 Å", "energy_meV_per_magnetic_atom": -2.1}, {"order": "spins opposed in half of the Gd–Gd pairs at 3.88 Å and all at 8.73 Å", "energy_meV_per_magnetic_atom": -1.1}, {"order": "spins opposed in half of the Gd–Gd pairs at 3.88 Å and none at 8.73 Å", "energy_meV_per_magnetic_atom": -1.1}, {"order": "parallel spins", "energy_meV_per_magnetic_atom": 0}]}, "ground_state": {"method": "r²SCAN", "program": "our DFT code", "energy_above_hull_meV_per_atom": 8}, "notes_on_the_results": {"notes": ["By their coarse meshes of k-points, the list's energies can be several meV off.", "Spins are opposed in all of the Gd–Gd pairs at 3.88 Å and in none at 5.48 Å. The spins form alternating (110) layers, 2.7 Å apart.", "This is the lowest state found from six collinear starts. The list's distances and energies, per Gd, are from rougher runs with fewer k-points, on the structure relaxed from parallel spins. With the full k-points, and relaxed only where that promised a gain, this state lies 2.1 meV per Gd below parallel spins. Relaxing this order promised next to no gain, so its structure is the one to which the parallel start relaxed. The list leaves out further states, from 0.0 up."]}}